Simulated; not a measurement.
{"material": "amorphous SiO₂/largely crystalline HfO₂ with an oxide layer of 75% Be and 25% Ge", "family": "dipole layers between amorphous silica and largely crystalline hafnia", "design": {"dopant": "Be", "codopant": "Ge", "share": 25}, "added_cations_1e14_per_cm2": {"Be": 5.44, "Ge": 1.81}, "method": "Learned potentials made this structure. NEP89 quenched the two films, and PET-MAD relaxed them, and then, with every mass set to 25 u, melted the middle of the stack at 5000 K, held it at 3200 K for 4.5 ps, cooled it to 1400 K in 9 ps and then to 100 K, and relaxed it. r²SCAN at 500 eV (PAW, Γ point, dipole correction) then relaxed it for up to 12 steps, towards 0.12 eV/Å. Atoms tagged 0 stayed where the potentials put them, and those tagged 2 moved as one body. The undoped stacks' and crystalline oxides' values were calculated beforehand in the DFT code, with the same PAW files. A threshold shift is the vacuum step of a blank, which is the same stack with a layer of HfO₂, less this stack's.", "check_against_measurements": "This method missed its check: for six elements, differences between mean shifts were 0.32 V off, where 0.25 was allowed and predicting no change gives 0.44. That supports a large change's direction, and not its size. The other quantities are unchecked. No measured shift was compared for Be. No measured shift was compared for Ge.", "limits": "There is no silicon channel, gate metal or fixed charge, and the layer was put at the interface by hand. The potentials have no explicit long-range electrostatics. PET-MAD's energies favour large dipoles more than r²SCAN's do, so it probably exaggerates differences between layers. The slab's free faces can set its gap. The melt's height is fixed by an assumed volume for each oxide, which the added thickness mostly repeats.", "note": "This is one small glass. Its step scatters from glass to glass by 0.6 to 1.2 V, depending on the layer, so only the mean of many is a prediction. A state's shares are as the DFT code divides it among the atoms, and another division would give other shares.", "zero_of_the_shifts": "The blank only adds HfO₂ to HfO₂, which should shift nothing, yet its vacuum step lies 0.26 ± 0.05 V from that of the stack with no layer, for an unknown cause. So the zero of these shifts is unsure by about that much, and those from the blank were mostly more negative than the measured ones.", "threshold_shift_of_all_cells_V": {"mean": 0.095, "standard_error": 0.079, "cells": 124, "mean_from_the_stack_with_no_layer": 0.355}, "r2SCAN": {"vacuum_step_hafnia_less_silica_eV": -0.996, "slab_gap_eV": 3.983, "highest_filled_state_shares": {"O": 0.95, "Si": 0.0, "Hf": 0.05, "Ge": 0.0, "Be": 0.0}, "lowest_empty_state_shares": {"O": 0.43, "Si": 0.01, "Hf": 0.47, "Ge": 0.09, "Be": 0.01}, "threshold_shift_V": -0.553, "largest_force_left_eV_per_angstrom": 0.068, "dopants": {"Be": {"effective_coordination_number": 2.91, "oxygen_bond_angstrom": 1.564, "share_of_its_oxygens_on_Si": 0.57, "share_of_its_oxygens_on_Hf": 0.36}, "Ge": {"effective_coordination_number": 3.95, "oxygen_bond_angstrom": 1.76, "share_of_its_oxygens_on_Si": 0.12, "share_of_its_oxygens_on_Hf": 0.62}}, "Si_O_Si_bridges": 43, "oxygens_on_one_Si": 10, "O_O_bonds": 0}, "structure_from_the_learned_potentials": {"cell_angstrom": [10.5, 10.5, 28.0], "elements": "O O Si O O O O O O O Si O O O Si Si O O Si Si O O Si Si O O Si O Si Si O Si Si Si Si Si O Si Si O Si O Si O O O O O Si O O O O O O Si O O O O O O O Si O O Si O O O O O Hf O O Hf O O O O O Hf Hf Hf O Hf O O O O Hf O O O Hf O O Hf Hf O O O O O O O Hf O O O Hf Hf Hf O O O O O O O O Hf O O O Hf Hf Hf O Hf O Hf O O Hf O O O O Hf Hf Hf O O O Ge O O Be O O Be Be Be O O O Be Be Ge O O", "tags": "010111010010110100001001011111000111000000000101000011110111110111111000211212212211112222212211112211211212211121122121221121121222211211221221111111111111111111", "positions_angstrom": [[8.918, 8.432, 8.378], [1.349, 9.151, 12.655], [9.775, 1.052, 7.145], [7.885, 10.234, 10.149], [10.054, 8.769, 10.698], [5.517, 0.67, 11.03], [4.837, 8.443, 7.976], [1.86, 3.452, 12.412], [6.283, 1.078, 8.592], [0.777, 1.049, 6.557], [6.692, 8.136, 11.993], [5.702, 6.305, 5.548], [0.611, 0.573, 11.093], [4.924, 6.517, 9.984], [7.134, 6.383, 6.42], [0.109, 9.756, 11.838], [3.78, 4.45, 5.293], [2.109, 9.531, 5.433], [1.842, 8.138, 6.274], [5.511, 2.351, 7.947], [7.184, 9.189, 13.118], [2.535, 3.349, 7.247], [4.111, 5.93, 5.944], [8.049, 3.836, 10.43], [6.579, 3.515, 7.724], [7.664, 1.464, 13.073], [0.509, 1.56, 9.846], [4.532, 4.757, 12.017], [8.108, 0.017, 13.54], [8.651, 8.816, 9.91], [4.159, 5.885, 7.568], [8.142, 3.76, 7.446], [2.794, 3.078, 8.816], [2.299, 10.186, 13.482], [4.934, 4.191, 13.497], [1.24, 4.063, 11.074], [8.94, 2.442, 6.845], [2.239, 0.499, 6.131], [9.228, 8.556, 6.788], [8.087, 7.658, 6.018], [5.133, 6.892, 8.411], [8.111, 5.044, 6.421], [3.501, 2.99, 5.982], [4.367, 2.756, 9.016], [4.866, 2.257, 6.472], [0.117, 3.001, 10.42], [2.849, 6.98, 5.625], [6.745, 4.788, 10.479], [3.508, 9.333, 8.306], [3.264, 0.193, 7.412], [6.653, 6.576, 7.963], [2.259, 8.384, 7.843], [7.693, 7.808, 10.752], [4.841, 7.849, 15.483], [4.019, 3.052, 14.15], [4.438, 9.978, 11.221], [0.204, 7.961, 6.331], [2.321, 4.242, 9.835], [7.503, 2.315, 10.532], [6.358, 6.551, 12.418], [5.281, 8.629, 11.436], [9.785, 7.306, 15.785], [8.663, 4.085, 8.957], [6.814, 0.932, 10.105], [3.533, 9.745, 9.882], [0.357, 5.352, 11.418], [5.596, 5.639, 11.166], [1.969, 1.727, 9.192], [8.677, 3.977, 11.971], [9.102, 10.183, 6.536], [2.8, 1.732, 5.2], [9.939, 0.973, 8.765], [10.308, 7.999, 22.373], [7.759, 6.205, 14.876], [5.388, 0.764, 15.133], [6.808, 2.751, 22.376], [1.523, 5.157, 19.212], [1.561, 4.044, 22.748], [3.308, 1.276, 20.986], [3.374, 9.483, 17.561], [10.306, 9.25, 20.79], [3.308, 2.75, 22.374], [3.286, 0.905, 18.562], [8.398, 6.342, 17.133], [10.08, 5.29, 14.0], [4.636, 2.582, 16.133], [8.558, 1.605, 22.8], [3.308, 6.527, 20.988], [6.809, 6.526, 20.988], [8.556, 9.294, 22.748], [8.558, 5.414, 21.275], [6.57, 3.911, 13.41], [10.309, 6.528, 20.984], [1.557, 1.603, 22.798], [10.238, 9.47, 18.609], [6.66, 7.292, 17.339], [3.97, 4.388, 16.568], [10.357, 3.886, 18.635], [3.308, 8.0, 22.375], [5.057, 1.604, 22.799], [2.515, 9.33, 14.901], [6.597, 2.232, 16.884], [10.307, 1.277, 20.987], [8.466, 10.341, 19.135], [5.176, 8.007, 19.269], [5.058, 6.854, 22.8], [5.166, 6.157, 16.498], [6.807, 9.249, 20.791], [10.307, 4.001, 20.793], [8.757, 2.725, 18.611], [6.918, 8.859, 18.708], [4.331, 9.614, 15.828], [6.809, 7.999, 22.375], [0.11, 9.801, 16.726], [3.571, 6.452, 17.79], [5.054, 4.044, 22.748], [8.554, 4.046, 22.75], [5.182, 4.972, 19.202], [6.808, 1.277, 20.988], [3.052, 1.387, 16.462], [8.56, 6.853, 22.8], [5.058, 0.163, 21.275], [1.843, 1.148, 13.815], [1.238, 7.95, 18.184], [3.308, 4.0, 20.79], [3.346, 4.456, 18.553], [7.02, 3.709, 18.625], [1.556, 0.164, 21.273], [4.35, 2.629, 18.297], [5.058, 5.414, 21.276], [5.057, 9.294, 22.748], [8.556, 0.165, 21.275], [6.807, 3.999, 20.792], [6.244, 9.872, 17.07], [3.299, 8.016, 18.985], [1.556, 9.294, 22.746], [1.744, 6.276, 15.56], [8.54, 5.227, 18.996], [3.308, 9.248, 20.791], [10.308, 2.75, 22.376], [1.096, 8.163, 16.195], [1.557, 5.414, 21.276], [1.556, 6.854, 22.8], [4.952, 0.203, 19.252], [1.533, 2.879, 17.915], [6.899, 0.677, 16.126], [1.506, 0.128, 19.202], [9.542, 10.088, 12.986], [9.213, 6.448, 14.632], [6.838, 4.839, 17.004], [5.202, 5.443, 14.53], [6.71, 5.609, 13.955], [7.65, 2.953, 12.821], [9.892, 4.898, 12.465], [1.433, 3.307, 15.195], [10.088, 4.809, 16.794], [8.21, 0.082, 15.187], [1.805, 2.435, 16.454], [2.119, 2.661, 13.68], [0.711, 4.919, 15.367], [8.811, 7.936, 18.383], [3.677, 10.24, 12.61]]}, "structure_after_r2SCAN": {"cell_angstrom": [10.5, 10.5, 28.0], "elements": "O O Si O O O O O O O Si O O O Si Si O O Si Si O O Si Si O O Si O Si Si O Si Si Si Si Si O Si Si O Si O Si O O O O O Si O O O O O O Si O O O O O O O Si O O Si O O O O O Hf O O Hf O O O O O Hf Hf Hf O Hf O O O O Hf O O O Hf O O Hf Hf O O O O O O O Hf O O O Hf Hf Hf O O O O O O O O Hf O O O Hf Hf Hf O Hf O Hf O O Hf O O O O Hf Hf Hf O O O Ge O O Be O O Be Be Be O O O Be Be Ge O O", "tags": "010111010010110100001001011111000111000000000101000011110111110111111000211212212211112222212211112211211212211121122121221121121222211211221221111111111111111111", "positions_angstrom": [[8.918, 8.432, 8.378], [1.339, 9.041, 12.549], [9.775, 1.052, 7.145], [7.854, 10.195, 10.153], [10.017, 8.712, 10.684], [5.494, 0.652, 11.029], [4.837, 8.443, 7.976], [1.837, 3.399, 12.37], [6.283, 1.078, 8.592], [0.777, 1.049, 6.557], [6.68, 8.063, 11.953], [5.702, 6.305, 5.548], [0.618, 0.515, 11.049], [4.891, 6.504, 9.968], [7.134, 6.383, 6.42], [0.097, 9.707, 11.792], [3.78, 4.45, 5.293], [2.109, 9.531, 5.433], [1.842, 8.138, 6.274], [5.511, 2.351, 7.947], [7.205, 9.104, 13.072], [2.535, 3.349, 7.247], [4.111, 5.93, 5.944], [8.002, 3.814, 10.402], [6.579, 3.515, 7.724], [7.66, 1.389, 13.024], [0.521, 1.539, 9.837], [4.465, 4.692, 11.941], [8.109, -0.053, 13.5], [8.619, 8.778, 9.904], [4.159, 5.885, 7.568], [8.142, 3.76, 7.446], [2.794, 3.078, 8.816], [2.257, 10.065, 13.416], [4.871, 4.07, 13.398], [1.227, 4.046, 11.048], [8.94, 2.442, 6.845], [2.239, 0.499, 6.131], [9.228, 8.556, 6.788], [8.087, 7.658, 6.018], [5.133, 6.892, 8.411], [8.111, 5.044, 6.421], [3.501, 2.99, 5.982], [4.367, 2.756, 9.016], [4.866, 2.257, 6.472], [0.113, 2.976, 10.4], [2.849, 6.98, 5.625], [6.683, 4.74, 10.423], [3.508, 9.333, 8.306], [3.264, 0.193, 7.412], [6.653, 6.576, 7.963], [2.259, 8.384, 7.843], [7.67, 7.735, 10.706], [4.728, 7.664, 15.415], [3.987, 2.9, 14.033], [4.434, 9.941, 11.211], [0.204, 7.961, 6.331], [2.306, 4.247, 9.814], [7.485, 2.285, 10.529], [6.304, 6.49, 12.376], [5.297, 8.603, 11.381], [9.727, 7.14, 15.695], [8.663, 4.085, 8.957], [6.793, 0.903, 10.108], [3.516, 9.733, 9.88], [0.341, 5.326, 11.397], [5.54, 5.587, 11.127], [1.983, 1.72, 9.19], [8.641, 3.947, 11.922], [9.102, 10.183, 6.536], [2.8, 1.732, 5.2], [9.939, 0.973, 8.765], [10.17, 7.788, 22.237], [7.696, 6.075, 14.779], [5.328, 0.601, 15.021], [6.669, 2.54, 22.24], [1.384, 4.943, 19.078], [1.422, 3.833, 22.612], [3.17, 1.065, 20.85], [3.259, 9.289, 17.418], [10.168, 9.04, 20.654], [3.17, 2.539, 22.238], [3.145, 0.704, 18.425], [8.306, 6.165, 17.013], [10.012, 5.136, 13.94], [4.528, 2.403, 16.017], [8.42, 1.394, 22.664], [3.17, 6.316, 20.852], [6.671, 6.315, 20.852], [8.418, 9.083, 22.612], [8.42, 5.203, 21.139], [6.504, 3.81, 13.288], [10.17, 6.317, 20.848], [1.418, 1.392, 22.662], [10.116, 9.275, 18.47], [6.571, 7.107, 17.223], [3.866, 4.203, 16.446], [10.238, 3.673, 18.504], [3.17, 7.789, 22.239], [4.919, 1.393, 22.663], [2.438, 9.186, 14.809], [6.48, 2.073, 16.793], [10.169, 1.066, 20.851], [8.335, 10.145, 18.999], [5.054, 7.805, 19.12], [4.92, 6.643, 22.664], [5.052, 5.974, 16.434], [6.669, 9.038, 20.655], [10.169, 3.79, 20.657], [8.632, 2.535, 18.48], [6.804, 8.66, 18.58], [4.27, 9.44, 15.718], [6.671, 7.788, 22.239], [0.021, 9.617, 16.596], [3.418, 6.253, 17.684], [4.915, 3.834, 22.612], [8.416, 3.835, 22.614], [5.059, 4.789, 19.049], [6.67, 1.066, 20.852], [2.951, 1.2, 16.318], [8.422, 6.642, 22.664], [4.92, -0.048, 21.139], [1.771, 1.024, 13.717], [1.117, 7.763, 18.061], [3.169, 3.789, 20.654], [3.215, 4.261, 18.422], [6.907, 3.534, 18.49], [1.418, -0.047, 21.136], [4.202, 2.433, 18.173], [4.919, 5.203, 21.139], [4.919, 9.083, 22.612], [8.418, -0.046, 21.139], [6.669, 3.788, 20.656], [6.156, 9.692, 16.942], [3.178, 7.832, 18.859], [1.418, 9.084, 22.61], [1.693, 6.118, 15.434], [8.423, 5.03, 18.866], [3.17, 9.038, 20.654], [10.17, 2.539, 22.24], [1.038, 7.999, 16.079], [1.419, 5.203, 21.139], [1.418, 6.643, 22.664], [4.812, 0.003, 19.114], [1.4, 2.648, 17.784], [6.812, 0.528, 16.042], [1.375, -0.076, 19.072], [9.56, 10.051, 12.964], [9.148, 6.294, 14.55], [6.741, 4.66, 16.865], [5.128, 5.304, 14.448], [6.633, 5.497, 13.882], [7.614, 2.873, 12.737], [9.862, 4.827, 12.413], [1.37, 3.148, 15.093], [10.004, 4.618, 16.673], [8.175, 0.0, 15.144], [1.693, 2.223, 16.323], [2.028, 2.542, 13.604], [0.656, 4.761, 15.28], [8.71, 7.741, 18.274], [3.672, 10.136, 12.608]]}, "run_times": ["melt and quench of 2 cells with the learned potential PET-MAD, 64 runs (162 atoms): 2,275 to 5,627 s each on 4 vCPUs (AMD EPYC, Intel Xeon).", "r²SCAN relaxation, 128 runs (162 atoms): 109 to 960 s each on 16 vCPUs (AMD EPYC, Intel Xeon).", "HSE06 single point, 4 runs (162 atoms): 334 to 816 s each on 16 vCPUs (AMD EPYC, Intel Xeon)."]}